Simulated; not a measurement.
{"material": "amorphous Hf₇₆Zr₁₄Ti₁₀ oxide", "family": "amorphous high-κ oxides", "design": {"base": "Hf", "second": "Ti", "second_percent": 10, "third": "Zr", "third_percent": 14, "fourth": null, "fourth_percent": 0, "nitrogen": 0}, "nominal_atomic_percent": {"Hf": 25.33, "O": 66.67, "Ti": 3.33, "Zr": 4.67}, "method": "One cell of this glass, which learned potentials quenched from the melt and DFT then relaxed. One cell's values scatter about the glass's. Springs kept the hot anions from pairing. So fast a quench leaves more disorder than a real glass has, and the composition may really crystallise or unmix. VASP then calculated the cells in r²SCAN+rVV10 at one k-point, without spin. A cell counts as relaxed if no force is over 0.15 eV/Å. A learned potential proposes how the ions follow a strain or a field, and directions in which it slides are pinned. That can leave one cell's modulus a fifth too high. The moduli are Voigt's averages, an upper bound. Neighbours are counted within 1.32 times the cation's usual distance to its three nearest anions, and their means are over the cations. The mean bond length averages each kind of bond's median. The formation energy is from the elements' crystals and molecules, whose runs had their own cutoff and k-meshes, with no correction. The electrons' responses are plain r²SCAN's. The spectrum is of independent electrons on a finer mesh, with the empty bands raised by HSE06's shift. Tauc's line is fitted where α is 30,000 to 200,000 per cm, and no gap is given where it ends well below the cells' lowest transitions. The index is at 633 nm, from ε∞ in a finite field, with that spectrum's dispersion.", "check_against_measurements": {"summary": "Against measurements on dense films and bulk glasses of oxides and oxynitrides, this method's mean error, and its root-mean-square error in a change, were: density 1% low and 5% (45 cases); Young's modulus 18% low and 21% (29 cases); index 1% high and 3% (34 cases); dielectric constant κ 3% low and 37% (76 cases); Tauc gap 13% low and 23% (31 cases, and 1 with no value). Over amorphous materials of all sorts, they were 1% high and 2% for 50 bond lengths, and 1% high and 13% for 53 coordination numbers. No formation energy or thermal conductivity was compared.", "properties": {"density": {"bar": "met", "least_change_taken_as_resolved": "12%"}, "Young's modulus": {"bar": "missed, with an error in a change of 21% (23% among films), against a bar of 11% and 64% for predicting no change", "least_change_taken_as_resolved": "26%"}, "refractive index": {"bar": "missed, with an error in a change of 4.1% among films, against a bar of 3.5% and 19% for predicting no change", "least_change_taken_as_resolved": "7%"}, "dielectric constant κ": {"bar": "missed, with an error in a change of 37% (45% among films), against a bar of 15% and 90% for predicting no change", "least_change_taken_as_resolved": "57%"}, "Tauc gap": {"bar": "missed, with an error in a change of 23%, against a bar of 9% and 39% for predicting no change", "least_change_taken_as_resolved": "26%"}, "mean bond length": {"bar": "missed, with an error in a change of 2.7% among films, against a bar of 2% and 22% for predicting no change", "least_change_taken_as_resolved": "4%"}, "mean coordination number": {"bar": "missed, with an error in a change of 13% (15% among films), against a bar of 10% and 69% for predicting no change", "least_change_taken_as_resolved": "17%"}}}, "atoms_in_the_cell": {"Hf": 26, "O": 68, "Ti": 3, "Zr": 5}, "density_g_per_cm3": 8.607, "youngs_modulus_gpa": 145.984, "mean_coordination": 6.529, "mean_bond_length_angstrom": 2.103, "formation_energy_ev_per_atom": -3.688, "static_dielectric_constant": 19.469, "refractive_index": 2.156, "tauc_gap_ev": 4.574, "bulk_modulus_gpa": 148.695, "shear_modulus_gpa": 54.62, "electronic_dielectric_constant": 4.501, "hse06_gap_between_levels_at_gamma_ev": 4.413, "failures": [], "structure_from_the_learned_potential": {"cubic_cell_side_angstrom": 10.71, "positions_angstrom": {"Hf": [[5.971, 1.48, 5.417], [5.093, 7.312, 10.66], [8.235, 10.302, 8.078], [10.245, 1.365, 2.274], [3.052, 1.218, 3.153], [2.543, 0.108, 8.257], [0.538, 9.616, 5.101], [10.189, 4.0, 10.528], [5.149, 2.421, 8.312], [0.87, 2.959, 7.611], [2.812, 6.87, 3.529], [8.433, 4.144, 7.147], [7.347, 7.27, 8.285], [4.528, 3.997, 2.407], [8.899, 6.548, 4.256], [10.708, 6.578, 1.648], [3.207, 3.785, 5.946], [4.898, 0.502, 0.445], [7.858, 9.549, 5.002], [6.338, 4.257, 10.372], [3.553, 7.237, 7.781], [3.634, 9.748, 5.367], [5.835, 6.18, 5.192], [1.041, 3.971, 3.558], [2.283, 8.861, 0.886], [0.827, 6.178, 6.159]], "O": [[4.171, 9.269, 0.022], [4.219, 5.896, 6.47], [10.518, 2.028, 0.354], [8.253, 3.459, 10.638], [10.301, 8.55, 0.41], [6.418, 7.916, 1.347], [1.682, 10.496, 6.433], [10.077, 9.538, 8.621], [7.734, 0.882, 4.532], [1.595, 4.135, 10.102], [6.777, 10.633, 0.646], [4.569, 3.906, 9.389], [8.94, 7.251, 2.318], [9.29, 10.574, 6.261], [1.336, 2.167, 2.673], [10.598, 4.468, 1.789], [4.008, 2.111, 1.524], [6.467, 4.055, 1.753], [10.274, 0.283, 4.009], [9.69, 5.401, 5.908], [7.398, 5.213, 4.106], [1.39, 10.628, 1.243], [1.741, 9.498, 9.609], [9.276, 10.696, 1.051], [3.662, 9.233, 7.294], [9.788, 2.867, 3.845], [7.561, 9.531, 2.942], [1.837, 4.784, 7.248], [3.861, 7.707, 1.91], [7.389, 8.828, 6.917], [4.64, 5.524, 3.726], [6.542, 0.919, 7.329], [0.962, 1.254, 8.783], [5.743, 10.046, 4.953], [9.608, 8.295, 5.019], [2.202, 10.149, 3.934], [4.447, 10.459, 2.43], [6.975, 7.67, 4.48], [10.086, 4.112, 8.472], [2.964, 2.325, 7.484], [7.763, 3.004, 5.547], [6.976, 3.63, 8.387], [0.069, 5.951, 3.737], [6.77, 6.178, 9.983], [1.23, 3.001, 5.541], [4.592, 5.317, 0.751], [5.111, 3.148, 6.353], [4.338, 7.973, 4.491], [9.908, 6.037, 10.53], [1.372, 7.908, 2.52], [1.554, 6.92, 0.188], [2.167, 5.324, 4.815], [7.1, 5.838, 6.766], [3.466, 6.484, 9.588], [9.732, 2.382, 6.872], [4.156, 0.81, 9.244], [6.146, 2.04, 10.333], [3.191, 3.221, 3.888], [2.432, 5.134, 2.144], [1.763, 7.862, 5.22], [5.334, 7.737, 8.613], [8.777, 0.967, 9.427], [9.301, 6.862, 8.083], [5.732, 2.65, 3.699], [3.934, 1.022, 5.064], [1.417, 7.297, 7.789], [7.78, 8.846, 9.609], [8.294, 1.988, 2.021]], "Ti": [[7.903, 1.528, 0.231], [9.301, 1.633, 5.282], [2.669, 5.313, 0.112]], "Zr": [[10.675, 7.609, 9.267], [8.241, 8.917, 1.044], [7.57, 3.313, 3.349], [0.029, 0.051, 10.221], [5.6, 8.843, 2.952]]}}, "structure_relaxed_by_dft": {"cubic_cell_side_angstrom": 10.688, "positions_angstrom": {"Hf": [[5.946, 1.467, 5.425], [5.081, 7.313, 10.637], [8.191, 10.297, 8.06], [10.249, 1.317, 2.257], [3.084, 1.234, 3.185], [2.537, 0.105, 8.22], [0.561, 9.579, 5.042], [10.16, 3.984, 10.518], [5.104, 2.456, 8.3], [0.888, 2.984, 7.599], [2.841, 6.827, 3.508], [8.419, 4.148, 7.154], [7.331, 7.263, 8.257], [4.516, 3.98, 2.403], [8.864, 6.522, 4.258], [0.001, 6.554, 1.655], [3.219, 3.834, 5.929], [4.867, 0.524, 0.43], [7.874, 9.54, 4.972], [6.326, 4.268, 10.369], [3.54, 7.214, 7.762], [3.629, 9.686, 5.344], [5.833, 6.172, 5.167], [1.026, 3.943, 3.574], [2.249, 8.836, 0.891], [0.805, 6.197, 6.129]], "O": [[4.15, 9.266, 0.036], [4.209, 5.874, 6.45], [10.52, 2.025, 0.351], [8.23, 3.454, 10.616], [10.311, 8.518, 0.425], [6.411, 7.896, 1.341], [1.672, 10.457, 6.395], [10.036, 9.508, 8.601], [7.71, 0.903, 4.513], [1.584, 4.129, 10.039], [6.74, 10.612, 0.639], [4.522, 3.935, 9.402], [8.92, 7.232, 2.326], [9.251, 10.578, 6.258], [1.34, 2.125, 2.719], [10.589, 4.446, 1.79], [3.97, 2.131, 1.513], [6.462, 4.025, 1.765], [10.195, 0.215, 3.978], [9.664, 5.361, 5.887], [7.368, 5.178, 4.096], [1.322, 10.593, 1.247], [1.746, 9.49, 9.583], [9.239, 10.67, 1.009], [3.651, 9.21, 7.272], [9.777, 2.837, 3.838], [7.566, 9.522, 2.925], [1.823, 4.811, 7.227], [3.855, 7.701, 1.902], [7.385, 8.812, 6.893], [4.617, 5.481, 3.744], [6.506, 0.924, 7.338], [0.961, 1.253, 8.735], [5.752, 10.015, 4.929], [9.628, 8.252, 5.041], [2.22, 10.13, 3.895], [4.453, 10.468, 2.429], [6.999, 7.657, 4.469], [10.056, 4.101, 8.47], [2.973, 2.361, 7.47], [7.743, 2.994, 5.559], [6.932, 3.658, 8.379], [0.06, 5.926, 3.736], [6.757, 6.182, 9.955], [1.226, 3.016, 5.541], [4.618, 5.332, 0.771], [5.107, 3.161, 6.326], [4.376, 7.927, 4.476], [9.892, 6.02, 10.516], [1.368, 7.876, 2.53], [1.563, 6.891, 0.194], [2.144, 5.322, 4.799], [7.089, 5.839, 6.74], [3.46, 6.48, 9.568], [9.711, 2.396, 6.872], [4.137, 0.818, 9.215], [6.11, 2.058, 10.316], [3.187, 3.222, 3.902], [2.447, 5.101, 2.13], [1.826, 7.855, 5.199], [5.316, 7.729, 8.578], [8.751, 0.982, 9.398], [9.282, 6.814, 8.061], [5.697, 2.606, 3.69], [3.922, 0.99, 5.097], [1.41, 7.296, 7.764], [7.758, 8.832, 9.591], [8.294, 1.969, 2.009]], "Ti": [[7.871, 1.513, 0.232], [9.276, 1.643, 5.294], [2.684, 5.274, 0.086]], "Zr": [[10.655, 7.587, 9.248], [8.237, 8.878, 1.034], [7.55, 3.262, 3.354], [0.027, 0.063, 10.168], [5.605, 8.856, 2.935]]}}, "run_times": ["melt and quench on the learned potential PET-MAD-S 1.6 (with VASP's single points, to correct its pressure), 6 runs (99 to 102 atoms): 6,685 to 9,711 s each on 4 vCPUs (AMD EPYC).", "r²SCAN+rVV10 relaxation in VASP, 6 runs (99 to 102 atoms): 417 to 1,578 s each on 16 vCPUs (AMD EPYC, Intel Xeon).", "r²SCAN response to a field in VASP, 4 runs (99 to 102 atoms): 1,077 to 2,915 s each on 16 vCPUs (AMD EPYC, Intel Xeon).", "r²SCAN+rVV10 force constants in VASP, 4 runs (99 to 102 atoms): 681 to 1,121 s each on 16 vCPUs (AMD EPYC).", "r²SCAN+rVV10 elastic constants in VASP, 6 runs (99 to 102 atoms): 1,044 to 5,037 s each on 16 vCPUs (AMD EPYC, Intel Xeon).", "HSE06 levels in VASP, 4 runs (99 to 102 atoms): 288 to 396 s each on 16 vCPUs (AMD EPYC).", "r²SCAN optical spectrum in VASP, 4 runs (99 to 102 atoms): 724 to 1,139 s each on 16 vCPUs (AMD EPYC)."]}